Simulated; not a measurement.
{"formula": "Sr2Ni", "space_group": "C2/m", "property": "Bader charges", "method": {"name": "r²SCAN+rVV10, with Bader's analysis of the density", "program": "our DFT code", "known_error": "In our tests on over 100 crystals, our DFT code's and VASP's mean charges of an element differed by 0.01 e in the median, and by about 0.3 e at most, in perchlorates, where our DFT code's match a calculation with all the electrons."}, "notes": ["A Bader charge is not an oxidation state: in a salt it's usually smaller, and in an alloy it also counts how the atoms share the space.", "Our own script averages the atoms' charges, and gives any maximum of the density on a bond between two like atoms of a non-metal or metalloid to those atoms.", "Electrons between the atoms, as in an electride, count as an atom's unless the density has a maximum there."], "caution": "The crystal's structure or ground state is in some doubt; see the notes after the results.", "values": {"mean_charges_e": {"Sr": 0.73, "Ni": -1.46}, "mean_basin_volumes_Å3": {"Sr": 37.7, "Ni": 34.4}}, "structure": {"cell": {"a": 15.787, "b": 4.163, "c": 6.798, "beta": 100.64}, "sites": [["Sr", "4i", 0.0915, 0, 0.2872], ["Sr", "4i", 0.3384, 0, 0.2039], ["Ni", "4i", 0.259, 0, 0.5705]], "relaxed_in": "r²SCAN+rVV10", "starting_structure": "a calculated one from the Alexandria database"}, "ground_state": {"method": "r²SCAN+rVV10", "program": "our DFT code", "energy_above_hull_meV_per_atom": 34, "magnetic_order": "antiferromagnetic", "kind_of_order_is_decided_in_this_method": false}, "notes_on_the_results": {"notes": ["The remaining notes are on the crystal's structure and ground state.", "The magnetic order is undecided, since the lowest states are too close to rank with confidence. DFT often gives a metal weak moments that the real one lacks, so this one's may not be real."]}, "run_times": {"this_property": ["Our DFT code, r²SCAN+rVV10 single point with Bader charges (12 atoms, 288 k-points, spin-polarised): 2.2 min on 16 vCPUs (Intel Xeon)."]}}